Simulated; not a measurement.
{"film": "amorphous In₂O₃", "defect": "an oxygen vacancy", "method": "Plane-wave PAW DFT in VASP 6.6.1, with the potentials In_d, Ga_d_GW, Zn, O and H, at 450 eV, in a periodic amorphous cell of about 72 metal atoms, made self-consistent at the one k-point (¼, ¼, ¼). Each run begins with a rough one in PBEsol, which in a charged cell gives a BRMIX warning, as it starts from neutral atoms. Every run is a single point at a structure that r²SCAN relaxed in our DFT code, in a cell that a learned potential had quenched. A defect's structure is a minimum from a search about one site. It needn't be the lowest there, nor its charge the stable one. The cell has one defect for about 100 O, and a uniform background cancels any charge. Its O are matched to the perfect film's by the least movement, which also names any vacant site, and a distance from the defect is from the nearest of that site and its H. The O K edge is the absorption of X-rays by one O's 1s electron, in the dipole approximation, as the mean of three polarisations. The cell is made self-consistent, without spin, with a whole 1s electron or half of one taken from that O and from the cell, in the meta-GGA r²SCAN or LAK. With that density held, the empty levels are found at four special k-points. A line's energy is its level, plus the cost in total energy of the whole hole in the same functional, plus one constant for each method, which puts crystalline ZnO's highest peak at 537.6 eV, the median of seven published spectra, which span 1.1 eV. Lines are Gaussians, 1 eV wide at half height, and there are no vibrations or excitations of a second electron. Everything is for 528 to 548 eV. The edge is where the cross-section first reaches 0.25 Mb, the mean energy is weighted by it, and a peak is a maximum that stands out by 3% of the highest. An initial-state shift is the depth of r²SCAN's 1s level with no hole, less the mean in the perfect cell. For that, the levels of the half of the atoms that lie furthest from the defect are aligned with the perfect cell's. The O is the hydroxyl's, or at a vacancy the one within 4 Å whose level the vacancy changes most, up or down. It's compared with the O at the same site of the perfect film. A film's spectrum would be the mean over all its O. In, Ga and Zn count as bonded to O within 2.65, 2.35 and 2.5 Å, and to H within 2.45, 2.2 and 2.25, and H to O within 1.3.", "film's_making": "The film is modelled by 7 cubic, periodic and stoichiometric cells of 180 atoms, with no surface and no hydrogen of their own. A learned potential cooled each from a melt, at 30 K/ps from 1,900 to 700 K, at no pressure. Most compositions were cooled more slowly, but those like this one then tend to crystallise. 5 more of this film's cells were dropped for beginning to crystallise. r²SCAN relaxed the cells to zero pressure, though a cube keeps a shear stress of about 1 GPa, and aged them: it put a vacancy (neutral, and +2) or a proton at each O, or a hydride beside each metal atom, relaxed, undid that and relaxed again, and kept any form that was over 0.04 eV lower with no O–O or metal–metal bond. A wider search can still find lower ones. A sputtered or ALD film isn't made so, and its structure may differ.", "known_errors": "At three sites in r²SCAN with a whole hole, a 3×3×3 mesh in place of the four k-points changed the cross-section by 1% on average, and moved the edge and peaks by at most 0.1 eV, though a faint peak can come or go. No larger cell was tried, and no second code has repeated a spectrum.", "lab_check": "Six measured peaks of crystalline β-Ga₂O₃, In₂O₃ and Mg(OH)₂ were compared with our nearest ones. On the scale that we had fixed beforehand, from the highest peaks of ZnO and MgO, r²SCAN's with a whole hole were 1.0 eV off on average, or 30% of the peaks' spacing, which misses our bar of 15%. That matched different peaks of MgO, so after seeing the spectra we set the scale here on ZnO alone. On it the miss is 0.5 eV (15%) with a whole hole in either functional, which is no fresh test. Half a hole does as well on the oxides, but gives no separate first peak in the hydroxide. The heights weren't checked, and we found no measured spectrum of a film like these or of a defect.", "series": "O K edges: oxygen vacancies in amorphous In₂O₃", "cell": {"name": "cell 6, site 127", "atoms_with_no_defect": "In72 O108", "side_Å": 13.45, "film's_density_g/cm³": 6.77}, "charge": "0", "metals_about_the_vacant_site_in_the_perfect_film": "In3", "atoms_within_4_Å_of_the_defect_or_described_below,_by_their_numbers_in_this_cell,_xyz_in_Å": "the vacant site: 0.00 0.00 0.00; In 8: 0.14 1.65 0.61; In 47: -1.83 -0.46 0.68; In 34: 2.52 -0.36 -0.20; O 139: -0.71 -1.85 1.94; O 172: 2.25 1.56 0.54; O 117: 2.06 0.34 -2.15; O 137: 1.81 -2.37 -0.46; O 83: 0.13 2.81 -1.18; O 164: 2.38 -1.12 1.95; O 133: -1.60 -2.97 -0.41; O 118: -2.70 1.54 1.48; In 35: 0.16 -3.45 0.51; O 178: -3.33 -0.93 -0.78; O 167: -0.02 2.99 2.27; In 70: 1.72 2.34 -2.41; In 51: 0.97 -1.99 3.27", "about_this_form": ["This form is a minimum in r²SCAN, but not in HSE06. Relaxing it in HSE06 in our DFT code led to another structure, with a move of 0.6 Å. All values here, HSE06's included, are at r²SCAN's structure.", "In r²SCAN this form's highest filled level lies 0.3 to 0.7 eV under the conduction edge. "], "O": "atom 172", "is": "the most changed O within 4 Å", "neighbours_(and_how_many_O_each_metal_has)": "In at 2.08 Å (5 O), In at 2.12 Å (3 O), In at 2.15 Å (6 O)", "from_the_defect_Å": 2.79, "in_the_perfect_film": "In at 2.12 Å (6 O), In at 2.14 Å (6 O), In at 2.16 Å (5 O)", "moved_from_there_Å": 0.16, "initial-state_shift_in_r²SCAN_eV": -0.1, "of_which_the_change_from_the_perfect_film_eV": 0.41, "absorption_in_the_perfect_film": {"cross-section_in_Mb_at_every_0.5_eV_from_528_eV": {"r²SCAN, whole hole": "0.00 0.00 0.00 0.01 0.03 0.08 0.18 0.34 0.59 0.88 1.03 0.96 0.70 0.56 0.59 0.60 0.59 0.60 0.65 0.72 0.81 0.83 0.74 0.66 0.58 0.48 0.42 0.36 0.30 0.27 0.26 0.25 0.25 0.25 0.24 0.24 0.25 0.26 0.30 0.36 0.39", "r²SCAN, half a hole": "0.00 0.00 0.01 0.03 0.07 0.13 0.22 0.37 0.56 0.82 1.06 1.05 0.87 0.71 0.67 0.67 0.65 0.68 0.74 0.87 1.00 1.00 0.95 0.90 0.79 0.68 0.58 0.46 0.39 0.35 0.32 0.30 0.30 0.27 0.26 0.26 0.26 0.30 0.35 0.39 0.39", "LAK, whole hole": "0.00 0.00 0.00 0.01 0.03 0.09 0.20 0.35 0.60 0.86 0.99 0.93 0.72 0.58 0.58 0.57 0.56 0.60 0.65 0.70 0.76 0.78 0.70 0.63 0.56 0.47 0.41 0.37 0.30 0.26 0.25 0.24 0.24 0.25 0.24 0.23 0.24 0.26 0.31 0.37 0.39"}, "peaks_in_eV_(and_Mb)": {"r²SCAN, whole hole": "533.1 (1.04), 538.3 (0.84)", "r²SCAN, half a hole": "533.2 (1.09), 538.2 (1.01)", "LAK, whole hole": "533.1 (0.99), 538.3 (0.78)"}, "edge_eV": {"r²SCAN, whole hole": 531.25, "r²SCAN, half a hole": 531.13, "LAK, whole hole": 531.19}, "mean_energy_eV": {"r²SCAN, whole hole": 537.87, "r²SCAN, half a hole": 537.99, "LAK, whole hole": 537.86}}, "absorption_with_the_defect": {"cross-section_in_Mb_at_every_0.5_eV_from_528_eV": {"r²SCAN, whole hole": "0.00 0.00 0.00 0.01 0.04 0.12 0.31 0.50 0.65 0.77 0.81 0.80 0.75 0.60 0.52 0.55 0.60 0.66 0.69 0.68 0.66 0.65 0.62 0.57 0.55 0.53 0.47 0.41 0.35 0.33 0.34 0.34 0.30 0.28 0.26 0.25 0.26 0.28 0.32 0.36 0.40", "r²SCAN, half a hole": "0.00 0.00 0.02 0.04 0.09 0.21 0.41 0.59 0.72 0.77 0.79 0.90 0.93 0.73 0.60 0.62 0.69 0.78 0.82 0.82 0.83 0.81 0.76 0.72 0.70 0.66 0.60 0.50 0.43 0.42 0.43 0.39 0.36 0.32 0.28 0.28 0.29 0.32 0.37 0.41 0.40", "LAK, whole hole": "0.00 0.00 0.00 0.01 0.05 0.14 0.32 0.50 0.65 0.77 0.79 0.77 0.73 0.59 0.53 0.54 0.58 0.64 0.69 0.68 0.64 0.61 0.59 0.54 0.52 0.51 0.46 0.40 0.35 0.32 0.32 0.31 0.29 0.28 0.26 0.24 0.26 0.28 0.31 0.37 0.40"}, "peaks_in_eV_(and_Mb)": {"r²SCAN, whole hole": "532.9 (0.81), 537.1 (0.69)", "r²SCAN, half a hole": "533.8 (0.95), 538.0 (0.83)", "LAK, whole hole": "532.8 (0.79), 537.2 (0.69)"}, "edge_eV": {"r²SCAN, whole hole": 530.87, "r²SCAN, half a hole": 530.61, "LAK, whole hole": 530.83}, "mean_energy_eV": {"r²SCAN, whole hole": 538.01, "r²SCAN, half a hole": 538.01, "LAK, whole hole": 537.97}}, "change_from_the_perfect_film_eV": {"edge": {"r²SCAN, whole hole": -0.38, "r²SCAN, half a hole": -0.52, "LAK, whole hole": -0.37}, "mean energy": {"r²SCAN, whole hole": 0.14, "r²SCAN, half a hole": 0.02, "LAK, whole hole": 0.11}}, "run_times": ["r²SCAN ground state, with core levels and field gradients, in VASP, 2 runs (179 to 180 atoms): 550 to 740 s each on 16 vCPUs (AMD EPYC).", "r²SCAN single point with a core hole, and its absorption at that density, in VASP, 2 runs (179 to 180 atoms): 2,058 to 3,681 s each on 16 vCPUs (AMD EPYC, Intel Xeon).", "r²SCAN single point with half a core hole, and its absorption at that density, in VASP, 2 runs (179 to 180 atoms): 2,041 to 4,168 s each on 16 vCPUs (AMD EPYC, Intel Xeon).", "LAK single point with a core hole, and its absorption at that density, in VASP, 2 runs (179 to 180 atoms): 2,432 to 2,490 s each on 16 vCPUs (Intel Xeon).", "LAK ground state, with core levels and field gradients, in VASP, 2 runs (179 to 180 atoms): 919 to 957 s each on 16 vCPUs (AMD EPYC)."]}